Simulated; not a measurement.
{"formula": "Sc12NiIn3", "space_group": "P4/mmm", "property": "Bader charges", "method": {"name": "r²SCAN, with Bader's analysis of the density", "program": "our DFT code", "known_error": "In our tests on over 100 crystals, our DFT code's and VASP's mean charges of an element differed by 0.01 e in the median, and by about 0.3 e at most, in perchlorates, where our DFT code's match a calculation with all the electrons."}, "notes": ["Sites are numbered by element in the order of the structure's list, and are given only where an element's atoms differ by 0.05 e or more.", "A Bader charge is not an oxidation state: in a salt it's usually smaller, and in an alloy it also counts how the atoms share the space.", "Our own script averages the atoms' charges, and gives any maximum of the density on a bond between two like atoms of a non-metal or metalloid to those atoms.", "Electrons between the atoms, as in an electride, count as an atom's unless the density has a maximum there.", "The remaining notes are on the crystal's structure and ground state.", "r²SCAN can give a metal moments that are too large, or that the real one lacks, and can choose the wrong order."], "caution": "The crystal's structure or ground state is in some doubt; see the notes after the results.", "values": {"mean_charges_e": {"Sc": 0.89, "Ni": -2.76, "In": -2.41}, "charges_of_unlike_sites_e": {"Sc1": -0.11, "Sc2": 0.91, "Sc3": 1.02, "Sc4": 1.03, "Sc5": 0.92}, "mean_basin_volumes_Å3": {"Sc": 16.5, "Ni": 32.4, "In": 40.3}, "electrons_outside_the_atoms_per_formula_unit": 0.63}, "structure": {"cell": {"a": 4.518, "c": 17.436}, "sites": [["Sc", "1a", 0, 0, 0], ["Sc", "1b", 0, 0, 0.5], ["Sc", "2g", 0, 0, 0.2396], ["Sc", "4i", 0, 0.5, 0.1084], ["Sc", "4i", 0, 0.5, 0.3701], ["Ni", "1c", 0.5, 0.5, 0], ["In", "1d", 0.5, 0.5, 0.5], ["In", "2h", 0.5, 0.5, 0.2404]], "relaxed_in": "r²SCAN", "starting_structure": "a calculated one from the Alexandria database"}, "ground_state": {"method": "r²SCAN", "program": "our DFT code", "energy_above_hull_meV_per_atom": 85, "magnetic_order": "ferromagnetic", "kind_of_order_is_decided_in_this_method": false}, "notes_on_the_results": {"notes": ["The density has maxima away from the nuclei, whose 0.63 electrons per formula unit belong to no atom.", "The remaining notes are on the crystal's structure and ground state.", "The magnetic order is undecided, since the lowest states are too close to rank with confidence."]}, "run_times": {"this_property": ["Our DFT code, r²SCAN single point with Bader charges (16 atoms, 256 k-points, spin-polarised): 1.8 min on 16 vCPUs (Intel Xeon)."]}}